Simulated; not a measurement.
{"fragment": "Si2Cl6", "formula": "Si2Cl6", "covered_by": "Br*, 8 in the cell, or 5.2 a nm²", "face": "NbSi₂(10-12)", "about": "Part of a network of reactions for the thermal atomic layer deposition of NbSi2 on itself. The slab was cut from the crystal at rev-vdW-DF2's lattice (a = 4.810, c = 6.607 Å), and is 7.6 Å thick, with its lowest 52% of atoms held and Si outermost. In rev-vdW-DF2 it had the lowest surface energy, by only 1 to 3%, of 24 endings of 6 low-index faces that aren't polar, each in its smallest cell, at chemical potentials midway between those of the film's equilibria with its two neighbouring solids. In rev-vdW-DF2's tests of this slab with Cl, CO and an adatom, a finer k-mesh than the energies' moved an energy of adsorption by up to 0.006 eV (0.5%), a wider cell (where the site was the same) by 0.01 eV (1.0%), and more held layers by 0.03 eV (2.5%), where the percentages are of those energies' mean size.", "method": "Plane-wave PAW DFT in our DFT code. rev-vdW-DF2 made the structures and vibrations, from starts that learned potentials proposed, and r²SCAN+rVV10, optB88-vdW and RPBE are single points on those structures. optB88-vdW is close kin to rev-vdW-DF2, so their agreement shows little. RPBE has no dispersion, so it binds large fragments too weakly, to the slab and to each other. A star marks what is adsorbed. Energies are electronic, with no zero-point energy unless they say so. PET-MAD ran with D3 dispersion. The slab is Nb27Si60, with its lowest 45 atoms held, in a cell of 1.53 nm² by 27.5 Å, with a dipole correction. Its k-mesh is 2×2 shifted for structures and 3×3 shifted for energies, which are extrapolated from a Gaussian smearing of 0.2 eV. Each energy had a search for lower electronic states. rev-vdW-DF2's also tested for a magnet, and the other methods have spin only where it found one. In a bond or a structure the slab's atoms are marked (s) and the layer's (l), and z is from the slab's highest atom under the layer alone. Atoms count as bonded within 1.22 times the sum of their covalent radii plus 0.1 Å, and hollows of different stacking aren't told apart. Wavenumbers are with the slab held still, so by the reduced mass the stretch of a bond to one of its atoms is too low, by up to about half where that atom is much the lighter. The layer is held still too, so the stretch of a heavy atom's bond to one of its light atoms can be several times too low. The layer's copies are spectators, and whatever the equation names is added to them. Every structure has that same count, which stay whole on the slab but are arranged anew, and its energy is taken against the layer alone, as its own search arranged it, which needn't be the lowest way. What is added can squeeze the spectators into the rest of a small cell, which can cost more than on a wide face at this coverage. Only a metal atom that is added, bare or in a complex, may bond to spectators, and not if one of its ligands is their like. Any other bond to one counts as another species, and so as another step. Whether such a layer would form, or last at a process's temperature, isn't tested here.", "the_layer_alone_in_rev-vdW-DF2": {"copies_by_their_bonds": {"Br to 1 Nb and 1 Si": 6, "Br to 1 Si": 2}}, "known_errors": ["Against 9 binding energies of H, O and small molecules on Ru, Rh and Ir, derived from measurements, the mean absolute error was 0.33 eV (29% of the mean size) in rev-vdW-DF2, 0.49 (43%) in r²SCAN+rVV10, 0.33 (29%) in optB88-vdW and 0.29 (25%) in RPBE. In rev-vdW-DF2, all of them were too strong. RPBE's error is mostly that of NH₃ and two alkanes, which it binds too weakly or not at all. In rev-vdW-DF2, 7 differences between them of over 0.2 eV (0.61 on average) were 25% off, and 100% had the right sign. So rev-vdW-DF2 missed our pass mark (0.2 eV and 25%, with differences under 50% off and 85% right in sign). Trends between faces are barely tested. No measured case had a halogen, a precursor or a large ligand, or was on Mo or a compound.", "That check is of clean faces. Among spectators only two values were checked, water's binding among O on Ru and CO's barrier to burning among O on Rh (with 0.44 of a layer, against the measured 0.5), and the mean absolute error was 0.18 eV (20% of the mean size) in rev-vdW-DF2, 0.33 (37%) in r²SCAN+rVV10, 0.18 (21%) in optB88-vdW and 0.27 (30%) in RPBE. These are too few for a pass.", "A lower arrangement may exist. A fragment that is no step's reactant has seldom had such a start.", "Of 161 random states and tops on covered faces, a search twice as long from another seed found one lower by over 0.1 eV for 29 (18%), by 1.12 eV at most, and only a higher one for 25. It found one for 1 of the 2 that had none.", "In 14 random cases with no spin in the narrower cells, VASP's r²SCAN+rVV10 gave the saddles' heights over their two ends within 0.008 eV of this program's on average (1.0% of their mean size), and 0.04 eV at worst."], "search": "The learned potential PET-MAD relaxed 112 starts, and then 64 changes to the lowest. The starts brought the free molecule down onto the layer or into a hole in it, or took its poses from the clean face, so a lower form may lie behind a barrier. Another learned potential relaxed the lowest again. DFT relaxed 6 of the proposed structures.", "reaction": "Si2Cl6(g) → Si2Cl6*", "its_energy_eV": {"covered": {"rev-vdW-DF2": -0.55, "r²SCAN+rVV10": -0.57, "optB88-vdW": -0.74, "RPBE": 0.4, "range": "1.14 eV, 202% of their mean size (0.19 eV without RPBE)", "signs": "differ, but only by RPBE's"}, "clean": {"rev-vdW-DF2": -0.52, "r²SCAN+rVV10": -0.54, "optB88-vdW": -0.67, "RPBE": 0.43}}, "rise_from_the_clean_face_eV": {"rev-vdW-DF2": -0.02, "r²SCAN+rVV10": -0.03, "optB88-vdW": -0.07, "RPBE": -0.03, "range": "0.05 eV, of values near zero (0.05 eV without RPBE)", "signs": "too near zero to tell"}, "in_rev-vdW-DF2": {"bonded": "it lies clear of the slab", "bonded_on_the_clean_face": "no bond to the slab", "bonds_to_the_slab_Å": "none, and the nearest contact is 3.55 Å", "own_bonds_Å": {"Cl1–Si2": 2.05, "Si2–Cl3": 2.05, "Si2–Cl4": 2.05, "Si2–Si5": 2.34, "Si5–Cl6": 2.05, "Si5–Cl7": 2.05, "Si5–Cl8": 2.05}, "bader_charge_e": -0.03, "bader_charges_e": {"Cl1": -0.72, "Si2": 2.15, "Cl3": -0.72, "Cl4": -0.71, "Si5": 2.15, "Cl6": -0.72, "Cl7": -0.73, "Cl8": -0.73}, "work_function_eV": {"the_layer_alone": 4.96, "with_it": 4.85}, "wavenumbers_cm-1": "5 11 20 23 28 31 43 59 63 116 117 123 165 166 198 200 227 332 433 562 563 577 578 594", "to_the_nearest_spectators_Å": ["Cl7–Br(l) 3.49", "Cl8–Br(l) 3.50", "Cl3–Br(l) 3.67"], "structure_Å": "Cl1 0.00 0.00 6.36; Si2 -1.28 -1.21 5.33; Cl3 -0.21 -2.41 4.05; Cl4 -2.34 -2.39 6.62; Si5 -2.78 0.09 4.08; Cl6 -4.03 1.13 5.33; Cl7 -3.88 -1.15 2.89; Cl8 -1.72 1.42 2.93; Br(l) -6.09 -3.75 2.18; Br(l) 0.70 3.84 2.21; Br(l) 1.37 -0.73 1.20"}, "notes_on_the_results": {"doubts": ["Si2Cl6*, with the layer, moves an atom of the slab by about 0.77 Å, so it doesn't simply lie on the face as that was cut."]}, "run_times": ["a search for a fragment's layers with the learned potential PET-MAD (109 atoms): 3,248 s on 16 vCPUs (AMD EPYC).", "anneals by molecular dynamics, and relaxations with a learned potential, and not DFT (95 atoms): 100 s on one shared H100.", "relaxations with a learned potential, and not DFT, 2 runs (95 to 103 atoms): 2 s each on one shared H100.", "rev-vdW-DF2 relaxation of a slab in our DFT code, 10 runs (95 to 103 atoms): 89 to 371 s each on 16 vCPUs (AMD EPYC, Intel Xeon).", "rev-vdW-DF2 single point on a slab in our DFT code, with a search for lower electronic states, 4 runs (95 to 103 atoms): 86 to 305 s each on 16 vCPUs (AMD EPYC, Intel Xeon).", "a search for a fragment's poses with the learned potential PET-MAD (95 atoms): 624 s on 16 vCPUs (AMD EPYC).", "a search for a fragment's poses among spectators with the learned potential PET-MAD (103 atoms): 637 s on 16 vCPUs (AMD EPYC).", "r²SCAN+rVV10 single point on a slab in our DFT code, with a search for lower electronic states, 2 runs (95 to 103 atoms): 137 to 508 s each on 16 vCPUs (AMD EPYC, Intel Xeon).", "optB88-vdW single point on a slab in our DFT code, with a search for lower electronic states, 2 runs (95 to 103 atoms): 82 to 121 s each on 16 vCPUs (Intel Xeon).", "RPBE single point on a slab in our DFT code, with a search for lower electronic states, 2 runs (95 to 103 atoms): 33 to 38 s each on 16 vCPUs (AMD EPYC).", "rev-vdW-DF2 force constants of an adsorbate by finite differences in our DFT code, 2 runs (103 atoms): 436 to 591 s each on 16 vCPUs (AMD EPYC, Intel Xeon)."]}